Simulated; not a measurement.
{"formula": "VSi2", "space_group": "P6_422", "property": "sound speeds, the Debye temperature, and rough estimates of the thermal conductivity", "method": {"name": "Christoffel's equation for sound, starting from the crystal as relaxed in BEEF-vdW", "program": "VASP 6.6.1", "run_in": "BEEF-vdW", "by_quantity": ["Debye temperature, longitudinal speed of sound, transverse speed of sound: BEEF-vdW, from the elastic constants"], "in_general": "The elastic constants, from strained cells in the ground state's own method, give the speeds and the Debye temperature. Cahill's model gives the conductivity of a glass, and Slack's formula a rough one for the crystal, with no scattering calculated and the anharmonicity guessed from Poisson's ratio. In our test on 51 measured crystals, with r²SCAN's elastic constants, Slack's was typically off by a factor of 2.6, either way. The ground state's own program gives the stresses. Our own scripts fit the elastic constants to them, and apply the published formulas."}, "values": {"longitudinal_sound_speed_of_a_polycrystal_in_km/s": 9.02, "shear_sound_speed_of_a_polycrystal_in_km/s": 5.69, "Debye_mean_of_the_sound_speeds_in_km/s": 6.25, "highest_sound_speed_in_any_direction_in_km/s": 9.76, "lowest_sound_speed_in_any_direction_in_km/s": 5.36, "acoustic_impedance_of_a_polycrystal_in_MRayl": 42.2, "Debye_temperature_from_the_elastic_constants_in_K": 798, "least_lattice_thermal_conductivity_at_300_K_by_Cahill's_model_in_W/(m_K)": 1.48, "lattice_thermal_conductivity_at_300_K_by_Slack's_formula_in_W/(m_K)": null}, "structure": {"cell": {"a": 4.553, "c": 6.358}, "sites": [["V", "3c", 0.5, 0, 0], ["Si", "6i", 0.1627, 0.3254, 0]], "relaxed_in": "BEEF-vdW", "starting_structure": "a measured one from the Crystallography Open Database"}, "notes_on_the_results": {"notes": ["Sound, from the elastic constants by VASP's BEEF-vdW: in a polycrystal 9.02 km/s lengthwise and 5.69 in shear, from a bulk modulus of 179 GPa, a shear modulus of 151 GPa and a density of 4.68 g/cm³. Its acoustic impedance is 42.2 MRayl.", "The three waves' speeds in km/s are 8.99, 5.85 and 5.36 along a; 9.76, 5.36 and 5.36 along c. Over all directions they range from 5.36 to 9.76.", "Debye temperature: 798 K, from a mean speed of 6.25 km/s, which is over the single crystal's directions and weights the slowest waves most.", "Cahill's model gives 1.48 W/(m K) at 300 K for the conductivity that its lattice would have as a glass, which is roughly the least that it could have.", "In BEEF-vdW it is a metal, whose electrons carry and scatter heat, so Slack's estimate is left out."]}, "run_times": {"this_calculation": ["The learned potential PET-OMat, finite-difference Hessian to precondition DFT's relaxation, 4 runs (9 atoms): 10 to 11 s each on 4 vCPUs (AMD EPYC), summing to 43 s.", "VASP, BEEF-vdW relaxation in a fixed cell for the elastic constants, 4 runs (9 atoms, 1,521 k-points): from 91 s (2 steps) to 13 min (3 steps) on 16 vCPUs (AMD EPYC), summing to 26 min.", "Together these used 7.0 vCPU-hours."]}}